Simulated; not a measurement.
{"material": "amorphous SiO₂/largely crystalline HfO₂ with an oxide layer of 50% Al and 50% Zr", "family": "dipole layers between amorphous silica and largely crystalline hafnia", "design": {"dopant": "Al", "codopant": "Zr", "share": 50}, "added_cations_1e14_per_cm2": {"Al": 3.63, "Zr": 3.63}, "method": "Learned potentials made this structure. NEP89 quenched the two films, and PET-MAD relaxed them, and then, with every mass set to 25 u, melted the middle of the stack at 5000 K, held it at 3200 K for 4.5 ps, cooled it to 1400 K in 9 ps and then to 100 K, and relaxed it. r²SCAN at 500 eV (PAW, Γ point, dipole correction) then relaxed it for up to 12 steps, towards 0.12 eV/Å. Atoms tagged 0 stayed where the potentials put them, and those tagged 2 moved as one body. The undoped stacks' and crystalline oxides' values were calculated beforehand in the DFT code, with the same PAW files. A threshold shift is the vacuum step of a blank, which is the same stack with a layer of HfO₂, less this stack's.", "check_against_measurements": "This method missed its check: for six elements, differences between mean shifts were 0.32 V off, where 0.25 was allowed and predicting no change gives 0.44. That supports a large change's direction, and not its size. The other quantities are unchecked. Measured with Al alone, in other stacks: +40 mV for each 10¹⁴/cm² (Suarez-Segovia et al., IEEE Electron Device Letters), and +0.12 V for 0.56 nm of its oxide (Zheng et al., IEEE Transactions on Electron Devices, 2022). No measured shift was compared for Zr.", "limits": "There is no silicon channel, gate metal or fixed charge, and the layer was put at the interface by hand. The potentials have no explicit long-range electrostatics. PET-MAD's energies favour large dipoles more than r²SCAN's do, so it probably exaggerates differences between layers. The slab's free faces can set its gap. The melt's height is fixed by an assumed volume for each oxide, which the added thickness mostly repeats.", "note": "This is one small glass. Its step scatters from glass to glass by 0.6 to 1.2 V, depending on the layer, so only the mean of many is a prediction. A state's shares are as the DFT code divides it among the atoms, and another division would give other shares.", "zero_of_the_shifts": "The blank only adds HfO₂ to HfO₂, which should shift nothing, yet its vacuum step lies 0.26 ± 0.05 V from that of the stack with no layer, for an unknown cause. So the zero of these shifts is unsure by about that much, and those from the blank were mostly more negative than the measured ones.", "threshold_shift_of_all_cells_V": {"mean": 0.092, "standard_error": 0.076, "cells": 128, "mean_from_the_stack_with_no_layer": 0.357}, "r2SCAN": {"vacuum_step_hafnia_less_silica_eV": -3.456, "slab_gap_eV": 1.828, "highest_filled_state_shares": {"O": 0.92, "Si": 0.08, "Hf": 0.0, "Zr": 0.0, "Al": 0.0}, "lowest_empty_state_shares": {"O": 0.39, "Si": 0.0, "Hf": 0.6, "Zr": 0.0, "Al": 0.0}, "threshold_shift_V": 1.848, "largest_force_left_eV_per_angstrom": 0.118, "dopants": {"Al": {"effective_coordination_number": 3.89, "oxygen_bond_angstrom": 1.775, "share_of_its_oxygens_on_Si": 0.43, "share_of_its_oxygens_on_Hf": 0.57}, "Zr": {"effective_coordination_number": 5.11, "oxygen_bond_angstrom": 2.081, "share_of_its_oxygens_on_Si": 0.43, "share_of_its_oxygens_on_Hf": 0.52}}, "Si_O_Si_bridges": 40, "oxygens_on_one_Si": 15, "O_O_bonds": 0}, "structure_from_the_learned_potentials": {"cell_angstrom": [10.5, 10.5, 29.0], "elements": "O O O Si O Si O Si O O O Si Si O Si O Si O O Si O O O Si Si O O O Si Si O Si O Si O Si O Si O Si O O Si O Si O O O O Si O O O O O O O O O O Si O Si O Si O O O O O Si O Hf Hf O Hf O O O O O O Hf O Hf Hf O Hf O Hf O O O O O Hf Hf Hf O O Hf O Hf O O O O Hf Hf O O O Hf O O O Hf O O Hf O O O Hf O O O O O O Hf O Hf O O O Hf O O Hf O O Hf O O Zr O O Zr Zr Al O O O O Al O Al O O O O Al Zr O O", "tags": "1110100110100011111010010000001110010101011001001011010100111100100011102221121221221211112211121112121211212121221211222122212121112122121212211111111111111111111111", "positions_angstrom": [[2.362, 5.752, 9.96], [3.837, 4.45, 16.248], [4.764, 0.242, 10.026], [3.048, 6.274, 8.594], [6.178, 6.116, 10.232], [3.704, 4.766, 6.128], [3.866, 1.414, 7.639], [5.128, 9.41, 10.925], [2.151, 10.28, 12.918], [5.513, 8.206, 5.514], [8.717, 6.822, 11.079], [8.765, 9.824, 6.446], [5.03, 0.634, 8.456], [2.208, 0.648, 5.69], [2.248, 9.348, 11.556], [5.867, 9.304, 12.366], [5.695, 7.273, 9.158], [8.001, 10.386, 11.746], [8.559, 1.631, 9.966], [8.962, 6.721, 6.638], [4.179, 1.95, 14.653], [8.94, 5.704, 7.917], [10.147, 10.12, 5.602], [0.218, 3.745, 14.874], [7.987, 1.631, 8.433], [7.657, 6.452, 5.667], [0.04, 3.918, 9.075], [5.44, 9.821, 7.564], [5.764, 9.775, 5.957], [8.961, 4.293, 8.714], [3.726, 8.735, 11.365], [7.156, 10.005, 13.042], [0.518, 1.432, 8.894], [3.611, 1.467, 6.038], [2.461, 5.691, 5.526], [5.164, 0.67, 14.825], [8.666, 0.412, 7.636], [1.375, 4.49, 10.225], [1.766, 6.825, 7.772], [0.769, 10.382, 9.174], [6.324, 6.992, 7.711], [8.152, 4.447, 10.08], [8.134, 4.68, 13.904], [6.371, 1.542, 8.506], [6.106, 6.777, 6.106], [10.232, 1.067, 12.138], [8.414, 3.063, 7.784], [5.112, 5.533, 5.702], [1.994, 10.189, 10.194], [1.471, 6.856, 6.163], [6.115, 8.613, 9.918], [9.948, 9.917, 10.01], [4.819, 0.511, 5.362], [0.96, 2.307, 14.414], [8.879, 8.308, 7.043], [7.432, 5.094, 12.5], [3.632, 4.993, 7.749], [3.628, 3.132, 5.716], [1.21, 8.117, 11.621], [2.177, 3.183, 9.745], [9.233, 0.545, 10.974], [6.403, 0.764, 13.779], [1.202, 9.896, 6.108], [1.726, 8.403, 5.629], [7.577, 5.676, 10.979], [1.096, 9.805, 7.713], [4.09, 7.516, 8.792], [7.354, 10.024, 5.63], [1.605, 4.527, 15.294], [1.466, 3.123, 6.958], [1.224, 2.773, 8.42], [10.402, 6.494, 5.896], [4.041, 9.443, 23.204], [9.297, 9.438, 23.216], [5.187, 0.69, 23.638], [2.904, 9.494, 19.406], [4.079, 4.234, 19.498], [0.261, 2.438, 21.82], [9.867, 9.741, 18.6], [5.513, 5.942, 21.819], [5.183, 4.192, 23.633], [1.547, 7.718, 19.845], [4.037, 5.939, 23.203], [8.043, 2.438, 21.633], [5.665, 0.628, 18.25], [1.378, 0.69, 22.102], [6.834, 4.224, 19.823], [0.19, 7.759, 18.18], [4.407, 2.362, 17.763], [8.122, 5.916, 19.481], [0.264, 9.439, 21.821], [8.039, 5.941, 21.632], [4.333, 9.433, 17.884], [4.203, 0.706, 19.71], [4.258, 9.842, 14.952], [1.373, 7.688, 22.098], [5.261, 4.293, 17.698], [3.02, 2.433, 19.434], [6.814, 7.661, 20.015], [2.747, 0.694, 23.577], [2.415, 9.337, 15.48], [10.44, 7.684, 23.631], [2.975, 5.974, 19.493], [5.183, 7.69, 23.635], [4.078, 7.753, 19.842], [9.319, 7.576, 19.668], [8.001, 0.69, 23.595], [5.504, 7.82, 18.402], [4.038, 2.439, 23.206], [7.103, 0.641, 20.042], [2.786, 5.936, 21.614], [8.063, 9.273, 14.139], [1.374, 4.188, 22.099], [2.792, 9.45, 21.616], [6.912, 3.94, 16.774], [5.518, 9.443, 21.824], [8.183, 2.603, 19.615], [7.248, 1.914, 18.052], [2.744, 4.191, 23.572], [9.295, 2.435, 23.216], [0.258, 5.937, 21.816], [9.948, 2.192, 18.741], [7.998, 7.69, 23.589], [6.629, 4.19, 22.115], [10.44, 4.187, 23.634], [1.627, 9.162, 17.581], [2.791, 2.437, 21.615], [1.578, 4.222, 19.931], [2.744, 7.692, 23.567], [4.359, 6.219, 17.866], [8.178, 9.335, 19.568], [1.642, 5.884, 17.817], [9.292, 5.936, 23.215], [9.406, 7.933, 16.433], [7.997, 4.189, 23.589], [8.047, 9.447, 21.633], [0.235, 4.12, 18.273], [10.444, 0.687, 23.636], [7.045, 6.5, 17.74], [6.633, 0.691, 22.119], [0.452, 9.837, 14.748], [5.517, 2.44, 21.825], [6.628, 7.691, 22.116], [1.767, 2.764, 17.762], [1.665, 0.686, 19.723], [10.435, 6.727, 12.088], [9.378, 0.969, 16.365], [0.645, 4.868, 11.565], [0.403, 0.74, 17.576], [2.789, 2.653, 15.822], [2.596, 5.77, 16.226], [10.128, 7.318, 13.858], [9.925, 3.582, 16.298], [9.534, 5.84, 17.801], [9.804, 4.512, 13.782], [0.726, 0.694, 13.502], [2.157, 0.75, 16.32], [8.378, 6.432, 16.516], [9.362, 4.33, 19.768], [6.041, 0.893, 16.198], [2.559, 7.376, 15.591], [6.862, 9.398, 18.083], [9.564, 8.669, 14.782], [7.784, 2.203, 16.04], [7.727, 3.182, 14.328], [7.9, 5.833, 14.999]]}, "structure_after_r2SCAN": {"cell_angstrom": [10.5, 10.5, 29.0], "elements": "O O O Si O Si O Si O O O Si Si O Si O Si O O Si O O O Si Si O O O Si Si O Si O Si O Si O Si O Si O O Si O Si O O O O Si O O O O O O O O O O Si O Si O Si O O O O O Si O Hf Hf O Hf O O O O O O Hf O Hf Hf O Hf O Hf O O O O O Hf Hf Hf O O Hf O Hf O O O O Hf Hf O O O Hf O O O Hf O O Hf O O O Hf O O O O O O Hf O Hf O O O Hf O O Hf O O Hf O O Zr O O Zr Zr Al O O O O Al O Al O O O O Al Zr O O", "tags": "1110100110100011111010010000001110010101011001001011010100111100100011102221121221221211112211121112121211212121221211222122212121112122121212211111111111111111111111", "positions_angstrom": [[2.361, 5.729, 9.953], [3.367, 4.372, 16.067], [4.616, 0.211, 9.979], [3.048, 6.274, 8.594], [6.093, 6.064, 10.126], [3.704, 4.766, 6.128], [3.866, 1.414, 7.639], [4.897, 9.378, 10.878], [1.791, 10.018, 13.039], [5.513, 8.206, 5.514], [8.581, 6.709, 11.209], [8.765, 9.824, 6.446], [5.03, 0.634, 8.456], [2.208, 0.648, 5.69], [2.014, 9.184, 11.585], [5.532, 9.466, 12.362], [5.671, 7.283, 9.132], [7.734, 10.404, 11.639], [8.508, 1.651, 9.969], [8.962, 6.721, 6.638], [3.698, 1.838, 14.321], [8.94, 5.704, 7.917], [10.147, 10.12, 5.602], [-0.161, 3.759, 14.637], [7.987, 1.631, 8.433], [7.657, 6.452, 5.667], [0.04, 3.918, 9.075], [5.44, 9.821, 7.564], [5.764, 9.775, 5.957], [8.961, 4.293, 8.714], [3.518, 8.659, 11.343], [6.899, 10.056, 12.945], [0.465, 1.409, 8.97], [3.611, 1.467, 6.038], [2.461, 5.691, 5.526], [4.704, 0.588, 14.572], [8.666, 0.412, 7.636], [1.394, 4.458, 10.219], [1.766, 6.825, 7.772], [0.65, 10.342, 9.166], [6.324, 6.992, 7.711], [8.134, 4.421, 10.07], [7.763, 4.63, 13.716], [6.371, 1.542, 8.506], [6.106, 6.777, 6.106], [10.014, 0.932, 12.107], [8.414, 3.063, 7.784], [5.112, 5.533, 5.702], [1.777, 10.119, 10.298], [1.471, 6.856, 6.163], [6.016, 8.581, 10.012], [9.777, 9.86, 9.935], [4.819, 0.511, 5.362], [0.549, 2.27, 14.3], [8.879, 8.308, 7.043], [7.006, 4.991, 12.35], [3.632, 4.993, 7.749], [3.628, 3.132, 5.716], [1.022, 7.923, 11.602], [2.175, 3.144, 9.735], [9.053, 0.465, 10.91], [6.183, 0.799, 13.82], [1.202, 9.896, 6.108], [1.726, 8.403, 5.629], [7.427, 5.605, 10.916], [1.096, 9.805, 7.713], [4.09, 7.516, 8.792], [7.354, 10.024, 5.63], [1.243, 4.528, 14.963], [1.438, 3.026, 6.969], [1.198, 2.72, 8.435], [10.402, 6.494, 5.896], [3.348, 9.406, 22.924], [8.605, 9.401, 22.936], [4.495, 0.653, 23.358], [2.277, 9.464, 19.139], [3.443, 4.175, 19.313], [-0.431, 2.401, 21.54], [9.255, 9.751, 18.345], [4.82, 5.905, 21.539], [4.491, 4.156, 23.353], [0.903, 7.653, 19.62], [3.344, 5.902, 22.924], [7.351, 2.401, 21.353], [5.05, 0.586, 18.031], [0.686, 0.653, 21.822], [6.186, 4.182, 19.467], [-0.416, 7.771, 17.984], [3.855, 2.331, 17.586], [7.522, 5.895, 19.22], [-0.428, 9.403, 21.541], [7.346, 5.905, 21.352], [3.718, 9.404, 17.603], [3.561, 0.649, 19.472], [3.926, 9.698, 14.674], [0.681, 7.652, 21.818], [4.776, 4.217, 17.551], [2.395, 2.391, 19.175], [6.154, 7.628, 19.74], [2.055, 0.658, 23.297], [2.076, 9.276, 15.266], [9.748, 7.647, 23.351], [2.374, 5.912, 19.232], [4.49, 7.653, 23.355], [3.44, 7.732, 19.551], [8.67, 7.581, 19.442], [7.309, 0.653, 23.315], [4.882, 7.781, 18.115], [3.345, 2.402, 22.926], [6.434, 0.602, 19.778], [2.094, 5.9, 21.335], [7.755, 9.219, 13.986], [0.682, 4.151, 21.819], [2.1, 9.414, 21.336], [6.281, 3.805, 16.424], [4.826, 9.406, 21.544], [7.602, 2.554, 19.323], [6.71, 1.824, 17.775], [2.051, 4.154, 23.292], [8.603, 2.399, 22.936], [-0.434, 5.9, 21.536], [9.373, 2.155, 18.459], [7.306, 7.654, 23.309], [5.936, 4.154, 21.835], [9.748, 4.15, 23.354], [1.044, 9.13, 17.393], [2.098, 2.401, 21.335], [0.943, 4.18, 19.675], [2.052, 7.655, 23.287], [3.824, 6.118, 17.683], [7.552, 9.321, 19.284], [1.116, 5.808, 17.542], [8.6, 5.899, 22.935], [8.84, 7.934, 16.276], [7.305, 4.152, 23.309], [7.355, 9.411, 21.354], [-0.347, 4.075, 18.009], [9.752, 0.65, 23.356], [6.48, 6.453, 17.471], [5.94, 0.654, 21.839], [0.007, 9.876, 14.808], [4.825, 2.403, 21.545], [5.935, 7.654, 21.836], [1.203, 2.703, 17.487], [1.022, 0.653, 19.468], [10.294, 6.523, 12.186], [8.827, 1.026, 16.086], [0.694, 4.765, 11.6], [-0.134, 0.697, 17.251], [2.382, 2.607, 15.586], [2.155, 5.714, 16.006], [10.0, 7.301, 13.917], [9.544, 3.702, 16.047], [8.977, 5.841, 17.614], [9.448, 4.554, 13.52], [0.395, 0.603, 13.51], [1.813, 0.69, 16.13], [7.858, 6.427, 16.305], [8.72, 4.284, 19.499], [5.371, 0.851, 16.035], [2.265, 7.345, 15.452], [6.258, 9.349, 17.803], [9.215, 8.63, 14.674], [7.133, 2.05, 15.705], [7.463, 3.113, 14.096], [7.503, 5.786, 14.788]]}, "run_times": ["melt and quench of 2 cells with the learned potential PET-MAD, 64 runs (166 atoms): 2,160 to 4,729 s each on 4 vCPUs (Intel Xeon).", "r²SCAN relaxation, 128 runs (166 atoms): 83 to 837 s each on 16 vCPUs (AMD EPYC, Intel Xeon).", "HSE06 single point, 4 runs (166 atoms): 379 to 714 s each on 16 vCPUs (AMD EPYC, Intel Xeon)."]}